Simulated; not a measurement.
{"formula": "Cs3Mo2Br9", "space_group": "P6_3/mmc", "property": "lattice thermal conductivity", "of": {"temperature_K": 600}, "method": {"name": "the phonons' Boltzmann equation with three-phonon, four-phonon and isotope scattering but none by spins, and wave-like tunnelling between branches, on forces from r²SCAN+U+rVV10", "program": "The DFT code, phono3py 4.13 and FourPhonon 1.3, with our own scripts for the force constants", "known_error": "In our tests near 300 K, some in PBEsol, crystals that were too anharmonic for this method or had imaginary modes came out at 0.3 to 4 times the measured value."}, "notes": ["An element's sites are numbered in the order in which the structure lists them.", "Wavevectors q are in the reciprocal axes of the conventional cell.", "The remaining notes are on the crystal's structure and ground state.", "r²SCAN+U+rVV10 can choose the wrong magnetic order, or give one to a crystal that really has none."], "caution": "Some of these results are doubtful; see the notes after them.", "structure": {"cell": {"a": 7.562, "c": 18.949}, "sites": [["Cs", "2b", 0, 0, 0.25], ["Cs", "4f", "1/3", "2/3", 0.0732], ["Mo", "4f", "1/3", "2/3", 0.6621], ["Br", "6h", 0.5046, 0.0092, 0.25], ["Br", "12k", 0.17, 0.34, 0.5878]], "relaxed_in": "r²SCAN+U+rVV10 (U = 2.7 eV on Mo)", "starting_structure": "a measured one from the Crystallography Open Database"}, "values": {"conductivity_W_per_m_K": null}, "ground_state": {"method": "r²SCAN+U+rVV10", "program": "dft", "energy_above_hull_meV_per_atom": 0, "magnetic_order": "antiferromagnetic"}, "notes_on_the_results": {"notes": ["The conductivity isn't settled, since in displacements as large as thermal motion's at 600 K the cubic forces are 32.4% of the harmonic ones, and we trust force constants of the lattice at rest only up to 30%. The fitted force constants give no imaginary phonon.", "Its phonons' widths are on average 11.1% of their frequencies, where we trust this perturbation theory only up to 8%. Without four-phonon scattering, whose calculated rates are unsure once they are so high, the mean width would be 6.4%. The solution itself came to 0.26 W/(m K), as a mean over directions. That and the figures below may be far off, and count as no values. In our tests, crystals that were too anharmonic mostly came out at 0.4 to 0.9 times their measured conductivities, but CuI at 4 times. The force constants were fitted to the forces in 22 randomly displaced supercells, with Born charges found by perturbation theory with PBEsol+U, on the crystal as relaxed in that, with a U of 4.38 eV on Mo.", "By direction, the solution came to 0.24 W/(m K) in the plane of a and b, and 0.28 along c.", "The forces are those of the antiferromagnetic state that was calculated, at 0 K. Its spins then have less symmetry than the crystal, so the fit averages the force constants over their domains, and misses the harmonic forces by 0.4%. Heat that the spins carry is left out, and so is their scattering of phonons. That scattering would lower the lattice's part, above all where the spins are disordered. In our test at 300 K, MnF₂, MnO and MnTe, and NiO and Fe₂O₃ with a U, came out at 0.7 to 1.4 times their measured conductivities, but Cr₂O₃ at 3.4 times.", "The heat capacity is 1.23 MJ/(m³ K). In displacements as large as classical thermal motion's, the cubic forces are 32% of the harmonic ones. The strongest bonds set that figure, which says little of a loosely held atom. Over all the modes, most of which carry little heat, the phonons' widths are on average 11.1% of their frequencies, and would be 6.4% without four-phonon scattering. Four-phonon collisions make 22% of the scattering of those that carry the heat.", "Half of the heat is carried by phonons below 21 cm⁻¹, and nine tenths below 56, in a spectrum that reaches 254 and whose widest gap runs from 179 to 222. Half is carried by free paths of over 4.9 nm, in modes that hold 0.86% of the heat capacity. Half is carried by phonons that are faster than 1.3 km/s, and half by those that live longer than 3.1 ps. These medians follow whichever modes still carry the heat, so more scattering can raise them.", "By frequency, in steps of 20 cm⁻¹ from zero, the shares of the heat are 48, 38, 5, 2, 1, 0, 0, 0 and 1%, with 5% above 180. By branch, counted from the lowest at each wavevector, the first 6 carry 17, 20, 14, 6, 14 and 7%, and the other 78 together 21%.", "These are the 8 modes with the largest shares of the heat on this mesh of 243 wavevectors, each with its number of equivalent wavevectors, its frequency, speed and lifetime, and their joint share: branch 3 at q = (1/9, 0, 0), ×6, 14 cm⁻¹, 2.5 km/s, 9.3 ps, 7.3%; branch 2 at q = (1/9, 0, 1/3), ×12, 12 cm⁻¹, 1.5 km/s, 9.8 ps, 5.3%; branch 5 at q = (1/9, 0, 1/3), ×12, 18 cm⁻¹, 2.0 km/s, 4.6 ps, 4.4%; branch 1 at q = (1/9, 0, 1/3), ×12, 11 cm⁻¹, 1.3 km/s, 8.6 ps, 3.7%; branch 2 at q = (1/9, 0, 0), ×6, 8 cm⁻¹, 1.4 km/s, 14 ps, 3.7%; branch 5 at q = (0, 0, 1/3), ×2, 14 cm⁻¹, 2.3 km/s, 11 ps, 3.2%; branch 1 at q = (1/9, 0, 0), ×6, 6 cm⁻¹, 1.1 km/s, 17 ps, 2.8%; branch 5 at q = (1/9, 1/9, 1/3), ×12, 26 cm⁻¹, 2.0 km/s, 2.7 ps, 2.2%. The modes nearest Γ also stand for the longer waves that the mesh misses, so their shares, and those of the lowest frequencies, depend on the mesh. The four-phonon rates are sampled at random, so the lifetime and share of a mode that is scattered mostly that way can be far off.", "It would be 21% higher without four-phonon scattering, the same with one isotope of each element, and the same by relaxation times, which treat every collision as resisting the flow. Tunnelling between modes gives 43% of it, or 0.11 W/(m K), which is left out of the shares of the heat above. Our own correction for the longest sound waves, which phono3py's mesh samples poorly, gives 8% of the conductivity. In grains of 100 nm, whose walls scatter every phonon, it is 0.24 W/(m K), or 92% as much. That includes 0.11 W/(m K) of tunnelling, which was calculated again with the walls' scattering added to the modes' widths. Of the heat in those grains, tunnelling aside, half is carried below 23 cm⁻¹ and nine tenths below 60, and the lowest three branches carry 50%. With tunnelling, the conductivity within such a grain is 0.23 W/(m K) along a, 0.23 along b and 0.27 along c. Tunnelling isn't calculated again for the mean values without four-phonon scattering and with one isotope of each element, but is held at 0.11 W/(m K).", "By the fitted force constants, the lowest optical mode at Γ is 20 cm⁻¹, moving the atoms mostly perpendicular to c, with 56% of its kinetic energy on Br (50% on Br2) and 39% on Cs (39% on Cs2); and the lowest mode of the waves that double the cell, at A, is 10 cm⁻¹, moving the atoms mostly perpendicular to c, with 55% of its kinetic energy on Br (38% on Br2 and 18% on Br1), 31% on Cs (22% on Cs2) and 14% on Mo. Under 40 cm⁻¹ the fit can be off by tens of cm⁻¹, and can hide a weak instability. A mode can be low because its atoms are heavy, so these shares needn't show which atom is held most loosely.", "At 600 K its phonons are strongly damped. Heat then also shifts their frequencies, which is left out, and can change the value by a third or more.", "A separate calculation of its harmonic spectrum, by frozen waves, found no imaginary mode at its own wavevectors.", "The remaining notes are on the crystal's structure and ground state.", "A U works against bonds between atoms of Mo or W, and favours moments in their place. In this crystal, atoms of Mo or W have moments, and their polyhedra share edges or faces. Not all such neighbours really bond. But if these do, their moments, their couplings and the gap may be false, and a form with shorter bonds may be more stable.", "The gap in r²SCAN+U+rVV10 may be too narrow, but a U on Mo or W can also open a gap in a crystal that is really a metal."]}, "run_times": {"this_property": ["Drawing of randomly displaced supercells: 3 s on 4 vCPUs (AMD EPYC).", "r²SCAN+U+rVV10 single point, 26 runs (spin-polarised): from 61 s (168 atoms, 1 k-point) to 5.7 min (280 atoms, 2 k-points) on 16 vCPUs, summing to 66 min.", "PBEsol+U single point, 2 runs (56 atoms, spin-polarised): 17 s (6 k-points) and 40 s (30 k-points) on 16 vCPUs (AMD EPYC).", "PBEsol+U relaxation (56 atoms, 6 k-points, spin-polarised, 5 steps): 30 s on 16 vCPUs (AMD EPYC).", "PBEsol+U single point with band energies, 2 runs (56 atoms, 30 k-points, bands at 29 k-points, spin-polarised): 85 to 97 s each on 16 vCPUs (AMD EPYC).", "PBEsol+U DFPT permittivity and Born charges with their ground state (56 atoms, 8 k-points, further k-points of its own for the field's response, spin-polarised): 1.9 min on 16 vCPUs (AMD EPYC).", "phono3py and FourPhonon, phonon Boltzmann transport with three-phonon scattering and randomly sampled four-phonon processes, after a fit of force constants to given forces (28 atoms, 243 three-phonon q-points): 3.9 min on 16 vCPUs (AMD EPYC).", "Together these used 20 vCPU-hours."]}}